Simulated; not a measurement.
{"formula": "RbK(O2)2", "space_group": "C2/m", "property": "magnetic ground state among collinear orders", "method": {"name": "r²SCAN", "program": "our DFT code", "known_error": "On insulators without a U in our tests, it told rightly whether a magnet has a net moment or is an antiferromagnet in 124 of 135, missed measured ordered moments by 0.4 μB on average, and gave an order to 9 of 22 that really have none. Its competing phases and elements may have used any of our builds. Put on one zero, their energies agreed within 0.13 meV per atom in nine of ten, but about one magnetic run in fifty ended in another state."}, "notes": ["The moments are spins alone, and a site's is that within a sphere whose radius is about 0.4 of its atom's shortest bond.", "A label such as O1 counts that element's sites, in the structure's order.", "Where the moments lie on non-metals, the gap in r²SCAN can be far narrower than a hybrid functional's."], "caution": "Some of these results are doubtful; see the notes after them.", "values": {"magnetic_order": "ferromagnetic", "kind_of_order_is_decided_in_this_method": true, "net_moment_μB_per_formula_unit": 2.0, "magnetisation_T": 0.21, "site_moments_μB": {"O1": 0.32, "O2": 0.33}, "list_of_orders": [{"order": "parallel spins", "energy_meV_per_magnetic_atom": 0}, {"order": "spins opposed in none of the O2–O2 pairs at 3.39 Å, all of the O1–O1 pairs at 3.68 Å and all of the O1–O2 pairs at 3.99 Å", "energy_meV_per_magnetic_atom": 1.3}, {"order": "spins opposed in all of the O2–O2 pairs at 3.39 Å, none of the O1–O1 pairs at 3.68 Å and none of the O1–O2 pairs at 3.99 Å", "energy_meV_per_magnetic_atom": 1.6}]}, "structure": {"cell": {"a": 7.832, "b": 4.184, "c": 7.853, "beta": 121.98}, "sites": [["Rb", "2a", 0, 0, 0], ["K", "2d", 0, 0.5, 0.5], ["O", "4i", 0.1915, 0, 0.783], ["O", "4i", 0.2901, 0, 0.6872]], "relaxed_in": "r²SCAN", "starting_structure": "a calculated one from the Alexandria database"}, "ground_state": {"method": "r²SCAN", "program": "our DFT code", "energy_above_hull_meV_per_atom": 1}, "repeats": [{"of": "relaxation and ground state", "report": ["VASP relaxed RbK(O₂)₂ again in r²SCAN, from our DFT code's structure but with its own starting spins, with VASP's own PAW files and energies of the elements. Our DFT code's values are in brackets.", "It has space group C2/m, with a = 7.836 Å (7.832 Å), b = 4.186 Å (4.184 Å), c = 7.860 Å (7.853 Å), β = 122.05° (121.98°), and no atom shifted by more than 0.007 Å within the cell.", "Formation energy: −0.941 eV per atom (−0.939).", "Volume: 18.21 Å³ per atom (18.19).", "Gap: 0.16 eV (0.13).", "Net moment: 2.00 μB per formula unit (2.00).", "Largest site moment: 0.33 μB (0.33).", "Magnetism: undecided, since the lowest states are too close to rank with confidence. One has opposed spins and no net moment, and the results here are for another, which is ferromagnetic, with a net moment of 2.00 μB per formula unit (μ₀M = 0.213 T). The moments within atomic spheres, whose radii are about 0.4 of each atom's shortest bond and so grow with it, are O1 0.32, O2 0.33 μB.", "This is the lowest state found from 15 collinear starts. On the structure relaxed from parallel spins, rougher runs with fewer k-points give the states these energies in meV per O, by the share of pairs that are opposed: parallel, 0; none of O2–O2 at 3.39 Å, none of O1–O2 at 3.51 Å and all of O1–O1 at 3.68 Å, +0.8; all of O2–O2 at 3.39 Å, none of O1–O2 at 3.51 Å and none of O1–O1 at 3.68 Å, +1.1. With each relaxed and with the full k-points, the best other state (all of O2–O2 at 3.39 Å, none of O1–O2 at 3.51 Å and all of O1–O1 at 3.68 Å) lies 2.6 meV per O higher. The gap depends on the order: in r²SCAN and on the same k-points, the other state, with opposed spins and no net moment, has a gap that is 0.21 eV wider. The list leaves out further states, from +2.9 up."], "run_times": {"this_calculation": ["VASP, r²SCAN single point, 17 runs: from 53 s (6 atoms, 128 k-points, light settings) to 14 min (12 atoms, 80 k-points, spin-polarised, light settings) on 4 vCPUs, summing to 1.7 h.", "VASP, r²SCAN single point, 5 runs (12 atoms, spin-polarised): from 2.3 min (64 k-points, light settings) to 4.6 min (98 k-points) on 16 vCPUs (AMD EPYC), summing to 16 min.", "The learned potential PET-OMat, finite-difference Hessian to precondition DFT's relaxation, 2 runs (6 atoms): 9 to 21 s each on 4 vCPUs.", "VASP, r²SCAN relaxation, 2 runs (6 atoms, spin-polarised): 2.2 min (98 k-points, 3 steps) and 7.0 min (196 k-points, 5 steps) on 16 vCPUs (AMD EPYC).", "VASP, r²SCAN single point with band energies (6 atoms, 196 k-points, bands at 298 k-points, spin-polarised): 5.8 min on 16 vCPUs (AMD EPYC).", "Together these used 15 vCPU-hours."]}}], "notes_on_the_results": {"notes": ["By their coarse meshes of k-points, the list's energies can be several meV off.", "This is the lowest state found from 15 collinear starts. The list's distances and energies, per O, are from rougher runs with fewer k-points, on the structure relaxed from parallel spins. With the two compared states relaxed and with the full k-points, the best other state of short period (spins opposed in half of the O2–O2 pairs at 3.39 Å, half of O1–O1 at 3.68 Å and all of O1–O2 at 3.99 Å) lies 2.7 meV per O higher. An order that turns over less often, as with two layers up and two down, or unevenly, as with one spin in four, lies closer to parallel spins, at +1.3 meV per O with the full k-points, but isn't counted as the best other state. At least one more order whose period is longer than the shortest in its direction lies closer too, and isn't counted either. The gap depends on the magnetic order: on the k-points of the final runs in r²SCAN, an order with opposed spins at +2.7 meV per O has a gap about 0.5 eV wider than the given order's. The list leaves out further states, from +2.9 up."]}}